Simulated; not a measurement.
{"film": "amorphous InGaZnO₄ (cooled at 3 K/ps)", "defect": "one H in an oxygen vacancy", "method": "Plane-wave PAW DFT in VASP 6.6.1, with the potentials In_d, Ga_d_GW, Zn, O and H, at 450 eV, in a periodic amorphous cell of about 72 metal atoms, made self-consistent at the one k-point (¼, ¼, ¼). Each run begins with a rough one in PBEsol, which in a charged cell gives a BRMIX warning, as it starts from neutral atoms. Every run is a single point at a structure that r²SCAN relaxed in our DFT code, in a cell that a learned potential had quenched. A defect's structure is a minimum from a search about one site. It needn't be the lowest there, nor its charge the stable one. The cell has one defect for about 100 O, and a uniform background cancels any charge. Its O are matched to the perfect film's by the least movement, which also names any vacant site, and a distance from the defect is from the nearest of that site and its H. r²SCAN and LAK are meta-GGAs, and HSE06 is a screened hybrid. A shift is a core electron's binding energy, as XPS sees it, less its element's mean in the perfect cell. An initial-state shift has no hole, and is that of the depth of r²SCAN's 1s level, for the metals too. A shift with the hole comes from the cost in total energy of taking an electron from one atom's O 1s, In 3d, Ga 2p or Zn 2p shell and out of the cell, while the valence electrons relax, without spin, and the atoms and the other core electrons are held. That cost less the 1s level's depth is set against its mean over eight O, or two atoms of that metal, drawn at random from the perfect cell, and the difference is added to the initial-state shift. A defect's cell is aligned with the perfect one on the levels of the half of the atoms that lie furthest from the defect. The atoms described are any hydroxyl's O, the nearest metal to any H on metal and, where electrons are trapped, the nearby metal or pair of metals whose spheres gain most s electrons in r²SCAN. Beside an H, those must also match the metals that hold the electrons in our DFT code. If that leaves no O or no metal, the most changed one is added, which is that within 4 Å whose 1s level the defect moves most, up or down. In, Ga and Zn count as bonded to O within 2.65, 2.35 and 2.5 Å, and to H within 2.45, 2.2 and 2.25, and H to O within 1.3.", "film's_making": "The film is modelled by 8 cubic, periodic and stoichiometric cells of 168 atoms, with no surface and no hydrogen of their own. A learned potential cooled each from a melt, at 3 K/ps from 1,900 to 700 K, at no pressure. r²SCAN relaxed the cells to zero pressure, though a cube keeps a shear stress of about 1 GPa, and aged them: it put a vacancy (neutral, and +2) or a proton at each O, or a hydride beside each metal atom, relaxed, undid that and relaxed again, and kept any form that was over 0.04 eV lower with no O–O or metal–metal bond. A wider search can still find lower ones. A sputtered or ALD film isn't made so, and its structure may differ.", "known_errors": "An initial-state shift can have the wrong sign beside a defect: in our first 450 or so defects, r²SCAN's hole added 0.4 to 1.0 eV at a hydroxyl, and took 0.3 to 1.0 eV from a metal with trapped electrons, 0.2 ± 0.1 from a hydride's metal and 0.1 ± 0.2 from an O beside a vacancy. Beside a charged defect that was alone, with no free carriers, the shifts would be roughly 0.2 eV higher for each positive charge and lower for each negative one, which can be 100% of them, and that isn't added. The few drawn atoms leave the zero of the shifts with a hole unsure by about 0.04 eV, or 8% of a shift of 0.5 eV. In five defects' cells, a cutoff of 600 eV or four k-points moved r²SCAN's shifts by at most 0.01 eV, or 2% of their mean size. Between gases, such shifts were within about 5% of those of PySCF with all electrons, though each metal had only two or three gases. No larger cell was tried, and no second code has repeated a film.", "lab_check": "Against hydroxyls' measured O 1s shifts in eight crystalline hydroxides and oxyhydroxides, r²SCAN's were 14% (0.16 eV) off on average, mostly too small, which passes our bar of 25%. LAK's and HSE06's were 12% off. In amorphous InGaZnO₄, ZnGa₂O₄ and ZnAl₂O₄, seven separations of O 1s from a metal's line, less the same in that metal's own oxide, were 92% (0.23 eV) off in r²SCAN, which misses that bar, though the sources themselves scatter by 0.1 to 0.3 eV. The shifts of metal–metal bonds in GaSe and InSe had the right sign and were 33% too small, but are too few for a test. No shift at a vacancy or a hydride was checked.", "series": "XPS shifts: single H atoms in oxygen vacancies in amorphous InGaZnO₄ (cooled at 3 K/ps)", "cell": {"name": "cell 5, site 91", "atoms_with_no_defect": "In24 Ga24 Zn24 O96", "side_Å": 12.88, "film's_density_g/cm³": 5.88}, "charge": "+1", "hydrogen_is": "H on metal", "metals_about_the_vacant_site_in_the_perfect_film": "InGaZn", "atoms_within_4_Å_of_the_defect_or_described_below,_by_their_numbers_in_this_cell,_xyz_in_Å": "the vacant site: -1.06 -0.05 -0.44; H 167: 0.00 0.00 0.00; O 141: -2.44 0.56 -1.08; Zn 49: -0.34 0.96 1.34; In 12: -0.52 1.28 -1.44; Ga 33: -2.92 -0.99 -0.27; Zn 57: -0.16 -1.82 1.50; O 159: -1.97 -2.49 0.21; O 105: 1.01 0.09 -2.53; O 145: -1.69 2.29 0.80; Ga 42: 0.99 -1.68 -1.97; O 123: -1.09 -0.35 2.55; O 139: 1.37 1.77 1.76; O 84: 2.81 -0.31 -0.51; O 82: 0.69 -2.85 -0.55; O 147: -0.72 -2.10 -2.66; O 138: 1.37 2.48 -1.21; Zn 53: -3.57 1.65 0.45; O 72: 1.75 -1.87 1.88; O 166: -3.87 -0.29 1.20; Ga 43: 2.90 1.37 -1.22; O 104: -0.98 2.33 -3.19; O 125: -4.34 -1.39 -1.43; Ga 37: -1.43 -1.27 -4.11; In 23: 3.57 -0.65 1.43; In 11: -1.14 -3.81 -1.46", "atoms": [{"line": "O 1s of atom 145", "is": "the most changed O within 4 Å", "neighbours_(and_how_many_O_each_metal_has)": "Ga at 1.82 Å (4 O), Zn at 1.97 Å (3 O), Zn at 2.02 Å (5 O)", "from_the_defect_Å": 2.73, "in_the_perfect_film": "Ga at 1.84 Å (4 O), Zn at 2.02 Å (4 O), In at 2.18 Å (5 O), Zn at 2.20 Å (5 O)", "moved_from_there_Å": 0.09, "initial-state_shift_in_r²SCAN_eV": -0.07, "of_which_the_change_from_the_perfect_film_eV": -0.36, "shift_with_the_hole_eV": {"r²SCAN": -0.19, "LAK": -0.18, "HSE06": -0.23}}, {"line": "Zn 2p of atom 49", "is": "the nearest metal to an H on metal", "neighbours": "O at 1.93, 1.94 and 1.97 Å; H at 1.69 Å; nearest metal Zn at 2.79 Å", "from_the_defect_Å": 1.69, "in_the_perfect_film": "O at 1.92, 1.93, 2.02 and 2.06 Å; nearest metal Zn at 2.85 Å", "moved_from_there_Å": 0.16, "initial-state_shift_in_r²SCAN_eV": 0.57, "of_which_the_change_from_the_perfect_film_eV": 0.29, "shift_with_the_hole_eV": {"r²SCAN": 0.15, "LAK": 0.13, "HSE06": 0.15}}], "other_atoms_within_4_Å": {"columns": "the atom (and its neighbours), its distance from the defect in Å, its initial-state shift in r²SCAN, and the change in that from the perfect film, in eV", "rows": ["O 141 (InGaZn, was InZn3) 1.64 -0.54 -0.34", "In 12 (4 O and 1 H, was 5 O) 1.74 0.40 -0.03", "Ga 33 (4 O) 2.10 0.00 -0.20", "Zn 57 (5 O) 2.36 0.22 0.04", "O 159 (InGa2Zn) 2.69 0.54 0.25", "O 105 (InGaZn, was Ga2Zn) 2.72 -0.06 0.34", "Ga 42 (4 O) 2.77 0.31 0.04", "O 123 (InZn3) 2.80 0.15 -0.08", "O 139 (InGaZn) 2.85 0.02 -0.02", "O 84 (InGa2) 2.87 0.35 0.09", "O 82 (In2GaZn) 2.98 -0.10 -0.03", "O 147 (InGa2) 3.04 0.33 0.08", "O 138 (In2GaZn) 3.08 0.68 0.30", "Zn 53 (5 O) 3.16 0.05 0.15", "O 72 (In3Zn) 3.18 -0.28 0.02", "O 166 (In2GaZn) 3.27 0.11 -0.27", "Ga 43 (4 O, was 5 O) 3.43 0.21 0.14", "O 104 (InGaZn) 3.63 0.09 -0.18", "O 125 (InGaZn2) 3.69 0.20 -0.13", "Ga 37 (4 O) 3.88 -0.01 0.02", "In 23 (5 O) 3.90 0.03 0.08", "In 11 (6 O) 3.90 0.04 -0.04"]}, "initial-state_shifts_in_r²SCAN_of_the_cell's_95_O": {"mean_change_from_the_perfect_film_of_the_14_within_4_Å_eV": -0.02, "greatest_eV": {"here": 0.84, "at_the_same_sites_in_the_perfect_film": 0.79}, "number_over_+0.8_eV": {"here": 1, "at_the_same_sites_in_the_perfect_film": 0}}, "rough_addition_to_the_shifts_beside_the_defect_if_it_were_alone,_with_no_background_or_free_carriers,_as_a_point_charge_in_the_film's_calculated_static_permittivity_eV": 0.2, "mean_seconds_for_one_hole_on_16_vCPUs,_with_the_last_two_starting_from_r²SCAN's_orbitals": {"the start in PBEsol": 346, "r²SCAN": 574, "LAK": 628, "HSE06": 3249}, "run_times": ["r²SCAN ground state, with core levels and field gradients, in VASP, 2 runs (168 atoms): 673 to 863 s each on 16 vCPUs (AMD EPYC).", "single points with a core hole in r²SCAN, then LAK, then HSE06, in VASP, 2 runs (168 atoms): 4,736 to 4,861 s each on 16 vCPUs (AMD EPYC).", "LAK ground state, with core levels and field gradients, in VASP (168 atoms): 604 s on 16 vCPUs (Intel Xeon).", "HSE06 ground state, with core levels and field gradients, in VASP (168 atoms): 4,016 s on 16 vCPUs (AMD EPYC)."]}